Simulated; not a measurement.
{"material": "amorphous LaPO₄ on GaN", "family": "amorphous insulators on GaN and silicon carbide", "design": {"channel": "GaN", "host": "P", "guest": "La", "share": 0.5, "nitrogen": 0}, "what": "one periodic stack of amorphous LaPO₄ and GaN(0001), with two interfaces", "formula": "Ga120La18H18N120O81P18", "method": "Quenched from the melt with the learned potential PET-MAD, and partly relaxed in r²SCAN with the channel's inner planes held. The barriers use this stack's line-up, HSE06 edges for the channel, and dielectric-dependent PBE0 edges for the vibrating glass. The channel is two mirrored halves, whose backs are capped with hydrogen and face each other across a gap.", "check_against_measurements": {"summary": "Barriers for holes were compared with 18 photoemission values from three groups, mostly of simple oxides on GaN. A change of insulator within one group's values was 0.63 eV off, against 1.03 eV for predicting no change, but among the metal oxides alone it was hardly better than predicting no change. Barriers for electrons failed the same check (1.6 eV off, no better than no change), and oxynitrides, the interface's own dipole and the other properties are unchecked.", "properties": {"barrier for holes": {"bar": "missed, with an error in a change of 0.63 eV, where 0.5 was allowed and predicting no change gives 1.03", "least_change_taken_as_resolved": "0.65 eV"}}, "failed": {"barrier for electrons": "an error in a change of 1.63 eV, against a bar of 0.50 and 1.60 for predicting no change"}}, "known_limit": "Against 12 measured cases on GaN and SiC, ten of this method's conduction edges were within about 0.8 eV, as often high as low. MgO's was about 3 eV too low, and that of an oxide of Al and Ti 1.5 eV too high. So a change in the barrier for electrons between insulators was no better than predicting none.", "caveats": ["By our own rule, a cell is partly crystallised if its cations' strongest Bragg peak is over half a perfect crystal's. Glassy ones have 0.15 to 0.4 of it, and some lie between.", "The hybrid's gaps of these glasses can miss those of real films by about 2 eV either way. Silica's is 9.9 eV against a measured 8.9 (Afanas'ev and Stesmans, 2000), and MgO's barriers on GaN are 2.3 eV for holes and 0.1 for electrons, against a measured 1.2 and 2.8 (Supardan and colleagues, 2019)."], "against_photoemission": "This very pair wasn't compared. In the check's La₂O₃ on GaN, the barrier for holes is 0.97 eV below one group's measured value. This design may miss by another amount.", "quench_ps": 13.8, "partly_crystallised": false, "strongest_bragg_peak_of_the_cations": 0.262, "barriers_ev": {"electrons": 3.85, "holes": 0.491}, "r2scan_gap_at_one_k_point_ev": 1.869, "largest_force_left_ev_angstrom": 0.115, "structure_from_learned_potential": {"lattice_angstrom": [[9.567, 5.524, 0.0], [-9.567, 5.524, 0.0], [0.0, 0.0, 47.919]], "sites_fractional": [["Ga", 0.0031, 0.5015, 0.5842], ["Ga", 0.1665, 0.833, 0.581], ["Ga", 0.9953, 0.9933, 0.589], ["Ga", 0.1656, 0.3327, 0.5881], ["Ga", 0.3321, 0.6672, 0.5837], ["Ga", 0.3322, 0.1677, 0.585], ["Ga", 0.4985, 0.5009, 0.5843], ["Ga", 0.6676, 0.8337, 0.5831], ["Ga", 0.4997, 0.0039, 0.5851], ["Ga", 0.6644, 0.3307, 0.5845], ["Ga", 0.8289, 0.6642, 0.5816], ["Ga", 0.8329, 0.1655, 0.5862], ["N", 0.1673, 0.6659, 0.5698], ["N", 0.3332, 0.0023, 0.5713], ["N", 0.1618, 0.1627, 0.5742], ["N", 0.3321, 0.5001, 0.5726], ["N", 0.4999, 0.8361, 0.573], ["N", 0.499, 0.3355, 0.5719], ["N", 0.6625, 0.6652, 0.5702], ["N", 0.8351, 0.9989, 0.5722], ["N", 0.6673, 0.1662, 0.5716], ["N", 0.8328, 0.4971, 0.5725], ["N", 0.9974, 0.8317, 0.5716], ["N", 0.0009, 0.3334, 0.573], ["Ga", 0.1666, 0.666, 0.5299], ["Ga", 0.3342, 0.0012, 0.5306], ["Ga", 0.1653, 0.1658, 0.5324], ["Ga", 0.3326, 0.4993, 0.5314], ["Ga", 0.5, 0.8341, 0.5312], ["Ga", 0.4998, 0.3337, 0.531], ["Ga", 0.6654, 0.6662, 0.53], ["Ga", 0.8347, 0.0005, 0.5315], ["Ga", 0.6674, 0.1664, 0.5311], ["Ga", 0.8334, 0.4988, 0.5309], ["Ga", 0.9996, 0.8346, 0.5308], ["Ga", 0.0004, 0.3328, 0.5318], ["N", 0.0, 0.5, 0.518], ["N", 0.1667, 0.8333, 0.518], ["N", 0.0, 0.0, 0.518], ["N", 0.1667, 0.3333, 0.518], ["N", 0.3333, 0.6667, 0.518], ["N", 0.3333, 0.1667, 0.518], ["N", 0.5, 0.5, 0.518], ["N", 0.6667, 0.8333, 0.518], ["N", 0.5, 0.0, 0.518], ["N", 0.6667, 0.3333, 0.518], ["N", 0.8333, 0.6667, 0.518], ["N", 0.8333, 0.1667, 0.518], ["Ga", 0.0, 0.5, 0.4771], ["Ga", 0.1667, 0.8333, 0.4771], ["Ga", 0.0, 0.0, 0.4771], ["Ga", 0.1667, 0.3333, 0.4771], ["Ga", 0.3333, 0.6667, 0.4771], ["Ga", 0.3333, 0.1667, 0.4771], ["Ga", 0.5, 0.5, 0.4771], ["Ga", 0.6667, 0.8333, 0.4771], ["Ga", 0.5, 0.0, 0.4771], ["Ga", 0.6667, 0.3333, 0.4771], ["Ga", 0.8333, 0.6667, 0.4771], ["Ga", 0.8333, 0.1667, 0.4771], ["N", 0.1667, 0.6667, 0.4638], ["N", 0.3333, 1.0, 0.4638], ["N", 0.1667, 0.1667, 0.4638], ["N", 0.3333, 0.5, 0.4638], ["N", 0.5, 0.8333, 0.4638], ["N", 0.5, 0.3333, 0.4638], ["N", 0.6667, 0.6667, 0.4638], ["N", 0.8333, 1.0, 0.4638], ["N", 0.6667, 0.1667, 0.4638], ["N", 0.8333, 0.5, 0.4638], ["N", 0.0, 0.8333, 0.4638], ["N", 1.0, 0.3333, 0.4638], ["Ga", 0.1667, 0.6667, 0.4229], ["Ga", 0.3333, 1.0, 0.4229], ["Ga", 0.1667, 0.1667, 0.4229], ["Ga", 0.3333, 0.5, 0.4229], ["Ga", 0.5, 0.8333, 0.4229], ["Ga", 0.5, 0.3333, 0.4229], ["Ga", 0.6667, 0.6667, 0.4229], ["Ga", 0.8333, 1.0, 0.4229], ["Ga", 0.6667, 0.1667, 0.4229], ["Ga", 0.8333, 0.5, 0.4229], ["Ga", 0.0, 0.8333, 0.4229], ["Ga", 1.0, 0.3333, 0.4229], ["N", 0.0, 0.5, 0.4096], ["N", 0.1667, 0.8333, 0.4096], ["N", 0.0, 0.0, 0.4096], ["N", 0.1667, 0.3333, 0.4096], ["N", 0.3333, 0.6667, 0.4096], ["N", 0.3333, 0.1667, 0.4096], ["N", 0.5, 0.5, 0.4096], ["N", 0.6667, 0.8333, 0.4096], ["N", 0.5, 0.0, 0.4096], ["N", 0.6667, 0.3333, 0.4096], ["N", 0.8333, 0.6667, 0.4096], ["N", 0.8333, 0.1667, 0.4096], ["Ga", 0.0, 0.5, 0.3687], ["Ga", 0.1667, 0.8333, 0.3687], ["Ga", 0.0, 0.0, 0.3687], ["Ga", 0.1667, 0.3333, 0.3687], ["Ga", 0.3333, 0.6667, 0.3687], ["Ga", 0.3333, 0.1667, 0.3687], ["Ga", 0.5, 0.5, 0.3687], ["Ga", 0.6667, 0.8333, 0.3687], ["Ga", 0.5, 0.0, 0.3687], ["Ga", 0.6667, 0.3333, 0.3687], ["Ga", 0.8333, 0.6667, 0.3687], ["Ga", 0.8333, 0.1667, 0.3687], ["N", 0.1667, 0.6667, 0.3554], ["N", 0.3333, 1.0, 0.3554], ["N", 0.1667, 0.1667, 0.3554], ["N", 0.3333, 0.5, 0.3554], ["N", 0.5, 0.8333, 0.3554], ["N", 0.5, 0.3333, 0.3554], ["N", 0.6667, 0.6667, 0.3554], ["N", 0.8333, 1.0, 0.3554], ["N", 0.6667, 0.1667, 0.3554], ["N", 0.8333, 0.5, 0.3554], ["N", 0.0, 0.8333, 0.3554], ["N", 1.0, 0.3333, 0.3554], ["H", 0.3333, 1.0, 0.3341], ["H", 0.1667, 0.1667, 0.3341], ["H", 0.3333, 0.5, 0.3341], ["H", 0.5, 0.8333, 0.3341], ["H", 0.6667, 0.6667, 0.3341], ["H", 0.6667, 0.1667, 0.3341], ["H", 0.8333, 0.5, 0.3341], ["H", 0.0, 0.8333, 0.3341], ["H", 1.0, 0.3333, 0.3341], ["Ga", 0.9984, 0.5, 0.9988], ["Ga", 0.1648, 0.8295, 0.9991], ["Ga", 0.9997, 0.9995, 0.0014], ["Ga", 0.1639, 0.3311, 0.0023], ["Ga", 0.3327, 0.6651, 1.0], ["Ga", 0.3282, 0.1675, 0.0014], ["Ga", 0.4967, 0.4976, 0.9977], ["Ga", 0.6631, 0.8298, 0.0026], ["Ga", 0.5006, 0.997, 0.0032], ["Ga", 0.6623, 0.3294, 0.0001], ["Ga", 0.8292, 0.6675, 0.9998], ["Ga", 0.8291, 0.1628, 0.0006], ["N", 0.1648, 0.6655, 0.0132], ["N", 0.3319, 1.0, 0.0121], ["N", 0.1632, 0.1645, 0.0149], ["N", 0.3322, 0.4961, 0.0132], ["N", 0.4976, 0.8304, 0.015], ["N", 0.4958, 0.3326, 0.0129], ["N", 0.6598, 0.662, 0.0133], ["N", 0.8329, 0.9977, 0.0138], ["N", 0.6657, 0.1655, 0.0145], ["N", 0.8305, 0.4995, 0.0126], ["N", 0.0004, 0.833, 0.0128], ["N", 0.9955, 0.3308, 0.0127], ["Ga", 0.1664, 0.6664, 0.0539], ["Ga", 0.3326, 0.9997, 0.0542], ["Ga", 0.1663, 0.1664, 0.0552], ["Ga", 0.3344, 0.5, 0.0541], ["Ga", 0.4993, 0.8322, 0.0552], ["Ga", 0.4999, 0.3342, 0.054], ["Ga", 0.6654, 0.6651, 0.0542], ["Ga", 0.8337, 0.0001, 0.0547], ["Ga", 0.6672, 0.1673, 0.0549], ["Ga", 0.8334, 0.5, 0.0536], ["Ga", 0.0002, 0.8329, 0.0541], ["Ga", 0.9992, 0.3335, 0.0541], ["N", 0.0, 0.5, 0.0676], ["N", 0.1667, 0.8333, 0.0676], ["N", 0.0, 0.0, 0.0676], ["N", 0.1667, 0.3333, 0.0676], ["N", 0.3333, 0.6667, 0.0676], ["N", 0.3333, 0.1667, 0.0676], ["N", 0.5, 0.5, 0.0676], ["N", 0.6667, 0.8333, 0.0676], ["N", 0.5, 0.0, 0.0676], ["N", 0.6667, 0.3333, 0.0676], ["N", 0.8333, 0.6667, 0.0676], ["N", 0.8333, 0.1667, 0.0676], ["Ga", 0.0, 0.5, 0.1084], ["Ga", 0.1667, 0.8333, 0.1084], ["Ga", 0.0, 0.0, 0.1084], ["Ga", 0.1667, 0.3333, 0.1084], ["Ga", 0.3333, 0.6667, 0.1084], ["Ga", 0.3333, 0.1667, 0.1084], ["Ga", 0.5, 0.5, 0.1084], ["Ga", 0.6667, 0.8333, 0.1084], ["Ga", 0.5, 0.0, 0.1084], ["Ga", 0.6667, 0.3333, 0.1084], ["Ga", 0.8333, 0.6667, 0.1084], ["Ga", 0.8333, 0.1667, 0.1084], ["N", 0.1667, 0.6667, 0.1218], ["N", 0.3333, 1.0, 0.1218], ["N", 0.1667, 0.1667, 0.1218], ["N", 0.3333, 0.5, 0.1218], ["N", 0.5, 0.8333, 0.1218], ["N", 0.5, 0.3333, 0.1218], ["N", 0.6667, 0.6667, 0.1218], ["N", 0.8333, 1.0, 0.1218], ["N", 0.6667, 0.1667, 0.1218], ["N", 0.8333, 0.5, 0.1218], ["N", 0.0, 0.8333, 0.1218], ["N", 1.0, 0.3333, 0.1218], ["Ga", 0.1667, 0.6667, 0.1626], ["Ga", 0.3333, 1.0, 0.1626], ["Ga", 0.1667, 0.1667, 0.1626], ["Ga", 0.3333, 0.5, 0.1626], ["Ga", 0.5, 0.8333, 0.1626], ["Ga", 0.5, 0.3333, 0.1626], ["Ga", 0.6667, 0.6667, 0.1626], ["Ga", 0.8333, 1.0, 0.1626], ["Ga", 0.6667, 0.1667, 0.1626], ["Ga", 0.8333, 0.5, 0.1626], ["Ga", 0.0, 0.8333, 0.1626], ["Ga", 1.0, 0.3333, 0.1626], ["N", 0.0, 0.5, 0.176], ["N", 0.1667, 0.8333, 0.176], ["N", 0.0, 0.0, 0.176], ["N", 0.1667, 0.3333, 0.176], ["N", 0.3333, 0.6667, 0.176], ["N", 0.3333, 0.1667, 0.176], ["N", 0.5, 0.5, 0.176], ["N", 0.6667, 0.8333, 0.176], ["N", 0.5, 0.0, 0.176], ["N", 0.6667, 0.3333, 0.176], ["N", 0.8333, 0.6667, 0.176], ["N", 0.8333, 0.1667, 0.176], ["Ga", 0.0, 0.5, 0.2168], ["Ga", 0.1667, 0.8333, 0.2168], ["Ga", 0.0, 0.0, 0.2168], ["Ga", 0.1667, 0.3333, 0.2168], ["Ga", 0.3333, 0.6667, 0.2168], ["Ga", 0.3333, 0.1667, 0.2168], ["Ga", 0.5, 0.5, 0.2168], ["Ga", 0.6667, 0.8333, 0.2168], ["Ga", 0.5, 0.0, 0.2168], ["Ga", 0.6667, 0.3333, 0.2168], ["Ga", 0.8333, 0.6667, 0.2168], ["Ga", 0.8333, 0.1667, 0.2168], ["N", 0.1667, 0.6667, 0.2302], ["N", 0.3333, 1.0, 0.2302], ["N", 0.1667, 0.1667, 0.2302], ["N", 0.3333, 0.5, 0.2302], ["N", 0.5, 0.8333, 0.2302], ["N", 0.5, 0.3333, 0.2302], ["N", 0.6667, 0.6667, 0.2302], ["N", 0.8333, 1.0, 0.2302], ["N", 0.6667, 0.1667, 0.2302], ["N", 0.8333, 0.5, 0.2302], ["N", 0.0, 0.8333, 0.2302], ["N", 1.0, 0.3333, 0.2302], ["H", 0.3333, 1.0, 0.2514], ["H", 0.1667, 0.1667, 0.2514], ["H", 0.3333, 0.5, 0.2514], ["H", 0.5, 0.8333, 0.2514], ["H", 0.6667, 0.6667, 0.2514], ["H", 0.6667, 0.1667, 0.2514], ["H", 0.8333, 0.5, 0.2514], ["H", 0.0, 0.8333, 0.2514], ["H", 1.0, 0.3333, 0.2514], ["P", 0.1005, 0.8807, 0.8002], ["O", 0.0783, 0.0467, 0.8637], ["O", 0.5675, 0.7549, 0.849], ["O", 0.1649, 0.8078, 0.6196], ["La", 0.2043, 0.3102, 0.8707], ["P", 0.1161, 0.344, 0.7986], ["O", 0.4884, 0.0873, 0.887], ["O", 0.9993, 0.4995, 0.9606], ["P", 0.3076, 0.1689, 0.7282], ["O", 0.1985, 0.3527, 0.6253], ["O", 0.0191, 0.3658, 0.8932], ["O", 0.6369, 0.6207, 0.7379], ["O", 0.5239, 0.5363, 0.6252], ["O", 0.2683, 0.3841, 0.7904], ["La", 0.6318, 0.9966, 0.8683], ["O", 0.8605, 0.0251, 0.8861], ["O", 0.7532, 0.1982, 0.7341], ["O", 0.2895, 0.5396, 0.7008], ["O", 0.9432, 0.9195, 0.6891], ["La", 0.1936, 0.5252, 0.9323], ["O", 0.5276, 0.9862, 0.9639], ["O", 0.2905, 0.1705, 0.9616], ["O", 0.3172, 0.22, 0.7575], ["O", 0.7724, 0.2737, 0.9144], ["O", 0.4886, 0.1054, 0.783], ["O", 0.7856, 0.6489, 0.6201], ["O", 0.809, 0.5572, 0.7612], ["La", 0.9803, 0.7822, 0.6551], ["O", 0.5319, 0.9541, 0.7342], ["La", 0.8542, 0.9934, 0.7839], ["P", 0.5058, 0.487, 0.926], ["O", 0.3403, 0.6524, 0.9632], ["O", 0.6775, 0.0292, 0.6928], ["O", 0.7909, 0.1172, 0.9621], ["P", 0.4093, 0.702, 0.8421], ["O", 0.74, 0.2713, 0.7971], ["O", 0.0977, 0.1666, 0.6763], ["La", 0.7413, 0.6801, 0.8339], ["O", 0.1531, 0.8051, 0.7808], ["O", 0.7952, 0.2457, 0.8636], ["O", 0.3172, 0.5576, 0.8548], ["O", 0.6429, 0.967, 0.9208], ["O", 0.3696, 0.0774, 0.7236], ["P", 0.1737, 0.6798, 0.6326], ["La", 0.4024, 0.2607, 0.8067], ["La", 0.8303, 0.022, 0.6569], ["O", 0.2368, 0.9687, 0.9152], ["O", 0.4902, 0.0349, 0.6237], ["La", 0.3767, 0.8423, 0.7752], ["O", 0.6654, 0.7996, 0.6223], ["O", 0.3023, 0.621, 0.7496], ["O", 0.866, 0.4782, 0.885], ["O", 0.9982, 0.7627, 0.9224], ["O", 0.8295, 0.1441, 0.6234], ["O", 0.8506, 0.9534, 0.8359], ["La", 0.9041, 0.4041, 0.7622], ["O", 0.1845, 0.9877, 0.6763], ["P", 0.6653, 0.6666, 0.6339], ["P", 0.5004, 0.174, 0.6347], ["P", 0.6892, 0.0451, 0.7257], ["O", 0.3737, 0.4721, 0.9126], ["P", 0.1569, 0.1709, 0.95], ["O", 0.0686, 0.5012, 0.7246], ["O", 0.6399, 0.6168, 0.9156], ["O", 0.0389, 0.5467, 0.6227], ["O", 0.0915, 0.2757, 0.8275], ["O", 0.5512, 0.1347, 0.8325], ["O", 0.9974, 0.7829, 0.8223], ["O", 0.3069, 0.6808, 0.6228], ["O", 0.9726, 0.9474, 0.6266], ["P", 0.9192, 0.9641, 0.8647], ["La", 0.4093, 0.9522, 0.6906], ["O", 0.0106, 0.2336, 0.7771], ["P", 0.6946, 0.5936, 0.7649], ["La", 0.3964, 0.4732, 0.7464], ["P", 0.2237, 0.6027, 0.7212], ["O", 0.6668, 0.8566, 0.9634], ["O", 0.1538, 0.1787, 0.919], ["La", 0.3036, 0.3872, 0.6634], ["O", 0.4962, 0.4835, 0.9582], ["O", 0.5615, 0.466, 0.778], ["La", 0.6057, 0.3205, 0.8679], ["O", 0.1684, 0.7041, 0.6633], ["O", 0.3855, 0.8205, 0.8545], ["O", 0.7731, 0.9823, 0.7381], ["O", 0.2009, 0.7284, 0.9155], ["O", 0.6432, 0.3098, 0.9627], ["O", 0.5253, 0.363, 0.9154], ["O", 0.3703, 0.1814, 0.6236], ["P", 0.6095, 0.1327, 0.8029], ["O", 0.6336, 0.3014, 0.6228], ["O", 0.258, 0.752, 0.7146], ["P", 0.6587, 0.9849, 0.9519], ["P", 0.8706, 0.3396, 0.8889], ["O", 0.5989, 0.4489, 0.8338], ["La", 0.4738, 0.1358, 0.9331], ["P", 0.1536, 0.8228, 0.9288], ["O", 0.0265, 0.0333, 0.9614], ["P", 0.0945, 0.0401, 0.6902], ["O", 0.635, 0.0073, 0.8011], ["O", 0.8673, 0.8123, 0.8751], ["O", 0.1868, 0.8461, 0.9605], ["O", 0.141, 0.0752, 0.7217], ["O", 0.3581, 0.2946, 0.7082], ["O", 0.1543, 0.2992, 0.9631], ["La", 0.267, 0.9757, 0.8637], ["O", 0.4983, 0.1715, 0.6659], ["O", 0.2351, 0.998, 0.8153], ["O", 0.7015, 0.6891, 0.6642], ["O", 0.3953, 0.7048, 0.8101], ["La", 0.8325, 0.8388, 0.9269], ["O", 0.7401, 0.7214, 0.7848], ["O", 0.3549, 0.2238, 0.8559], ["La", 0.8174, 0.4992, 0.9368], ["O", 0.0876, 0.4648, 0.7957], ["O", 0.8157, 0.6842, 0.9626], ["O", 0.0386, 0.9546, 0.7832]]}, "structure_after_r2scan": {"lattice_angstrom": [[9.567, 5.524, 0.0], [-9.567, 5.524, 0.0], [0.0, 0.0, 47.919]], "sites_fractional": [["Ga", 0.0001, 0.4983, 0.5827], ["Ga", 0.1636, 0.8312, 0.5825], ["Ga", 0.9956, 0.9946, 0.59], ["Ga", 0.1654, 0.3336, 0.5888], ["Ga", 0.3281, 0.6671, 0.5859], ["Ga", 0.3316, 0.1699, 0.5854], ["Ga", 0.4992, 0.5027, 0.5848], ["Ga", 0.6673, 0.835, 0.5842], ["Ga", 0.4997, 0.0068, 0.5866], ["Ga", 0.6651, 0.3333, 0.5838], ["Ga", 0.83, 0.6661, 0.5825], ["Ga", 0.8321, 0.1659, 0.5862], ["N", 0.1668, 0.6667, 0.5699], ["N", 0.3312, 0.0016, 0.5724], ["N", 0.1619, 0.1639, 0.5742], ["N", 0.3327, 0.503, 0.5732], ["N", 0.4976, 0.8366, 0.5743], ["N", 0.4983, 0.337, 0.5716], ["N", 0.6632, 0.6669, 0.5705], ["N", 0.8343, 0.9987, 0.5725], ["N", 0.6657, 0.1667, 0.5715], ["N", 0.8319, 0.4993, 0.5717], ["N", 0.9974, 0.8332, 0.5718], ["N", 0.0006, 0.3315, 0.5723], ["Ga", 0.1672, 0.6667, 0.5302], ["Ga", 0.3338, 0.0009, 0.5314], ["Ga", 0.165, 0.1659, 0.5328], ["Ga", 0.3326, 0.4999, 0.532], ["Ga", 0.4994, 0.834, 0.5321], ["Ga", 0.4995, 0.334, 0.5311], ["Ga", 0.6656, 0.6665, 0.5305], ["Ga", 0.8347, 0.0003, 0.532], ["Ga", 0.6671, 0.1662, 0.5313], ["Ga", 0.8331, 0.4996, 0.5308], ["Ga", 0.9997, 0.8348, 0.5312], ["Ga", 0.0005, 0.3321, 0.5317], ["N", 0.0, 0.5, 0.518], ["N", 0.1667, 0.8333, 0.518], ["N", 0.0, 0.0, 0.518], ["N", 0.1667, 0.3333, 0.518], ["N", 0.3333, 0.6667, 0.518], ["N", 0.3333, 0.1667, 0.518], ["N", 0.5, 0.5, 0.518], ["N", 0.6667, 0.8333, 0.518], ["N", 0.5, 0.0, 0.518], ["N", 0.6667, 0.3333, 0.518], ["N", 0.8333, 0.6667, 0.518], ["N", 0.8333, 0.1667, 0.518], ["Ga", 0.0, 0.5, 0.4771], ["Ga", 0.1667, 0.8333, 0.4771], ["Ga", 0.0, 0.0, 0.4771], ["Ga", 0.1667, 0.3333, 0.4771], ["Ga", 0.3333, 0.6667, 0.4771], ["Ga", 0.3333, 0.1667, 0.4771], ["Ga", 0.5, 0.5, 0.4771], ["Ga", 0.6667, 0.8333, 0.4771], ["Ga", 0.5, 0.0, 0.4771], ["Ga", 0.6667, 0.3333, 0.4771], ["Ga", 0.8333, 0.6667, 0.4771], ["Ga", 0.8333, 0.1667, 0.4771], ["N", 0.1667, 0.6667, 0.4638], ["N", 0.3333, 1.0, 0.4638], ["N", 0.1667, 0.1667, 0.4638], ["N", 0.3333, 0.5, 0.4638], ["N", 0.5, 0.8333, 0.4638], ["N", 0.5, 0.3333, 0.4638], ["N", 0.6667, 0.6667, 0.4638], ["N", 0.8333, 1.0, 0.4638], ["N", 0.6667, 0.1667, 0.4638], ["N", 0.8333, 0.5, 0.4638], ["N", 0.0, 0.8333, 0.4638], ["N", 1.0, 0.3333, 0.4638], ["Ga", 0.1667, 0.6667, 0.4229], ["Ga", 0.3333, 1.0, 0.4229], ["Ga", 0.1667, 0.1667, 0.4229], ["Ga", 0.3333, 0.5, 0.4229], ["Ga", 0.5, 0.8333, 0.4229], ["Ga", 0.5, 0.3333, 0.4229], ["Ga", 0.6667, 0.6667, 0.4229], ["Ga", 0.8333, 1.0, 0.4229], ["Ga", 0.6667, 0.1667, 0.4229], ["Ga", 0.8333, 0.5, 0.4229], ["Ga", 0.0, 0.8333, 0.4229], ["Ga", 1.0, 0.3333, 0.4229], ["N", 0.0, 0.5, 0.4096], ["N", 0.1667, 0.8333, 0.4096], ["N", 0.0, 0.0, 0.4096], ["N", 0.1667, 0.3333, 0.4096], ["N", 0.3333, 0.6667, 0.4096], ["N", 0.3333, 0.1667, 0.4096], ["N", 0.5, 0.5, 0.4096], ["N", 0.6667, 0.8333, 0.4096], ["N", 0.5, 0.0, 0.4096], ["N", 0.6667, 0.3333, 0.4096], ["N", 0.8333, 0.6667, 0.4096], ["N", 0.8333, 0.1667, 0.4096], ["Ga", 0.0, 0.5, 0.3687], ["Ga", 0.1667, 0.8333, 0.3687], ["Ga", 0.0, 0.0, 0.3687], ["Ga", 0.1667, 0.3333, 0.3687], ["Ga", 0.3333, 0.6667, 0.3687], ["Ga", 0.3333, 0.1667, 0.3687], ["Ga", 0.5, 0.5, 0.3687], ["Ga", 0.6667, 0.8333, 0.3687], ["Ga", 0.5, 0.0, 0.3687], ["Ga", 0.6667, 0.3333, 0.3687], ["Ga", 0.8333, 0.6667, 0.3687], ["Ga", 0.8333, 0.1667, 0.3687], ["N", 0.1667, 0.6667, 0.3554], ["N", 0.3333, 1.0, 0.3554], ["N", 0.1667, 0.1667, 0.3554], ["N", 0.3333, 0.5, 0.3554], ["N", 0.5, 0.8333, 0.3554], ["N", 0.5, 0.3333, 0.3554], ["N", 0.6667, 0.6667, 0.3554], ["N", 0.8333, 1.0, 0.3554], ["N", 0.6667, 0.1667, 0.3554], ["N", 0.8333, 0.5, 0.3554], ["N", 0.0, 0.8333, 0.3554], ["N", 1.0, 0.3333, 0.3554], ["H", 0.3333, 1.0, 0.3341], ["H", 0.1667, 0.1667, 0.3341], ["H", 0.3333, 0.5, 0.3341], ["H", 0.5, 0.8333, 0.3341], ["H", 0.6667, 0.6667, 0.3341], ["H", 0.6667, 0.1667, 0.3341], ["H", 0.8333, 0.5, 0.3341], ["H", 0.0, 0.8333, 0.3341], ["H", 1.0, 0.3333, 0.3341], ["Ga", 0.003, 0.5015, 0.9987], ["Ga", 0.1686, 0.8315, 0.9984], ["Ga", 0.003, 0.0008, 0.0008], ["Ga", 0.1673, 0.3316, 0.0019], ["Ga", 0.3364, 0.6665, 1.0], ["Ga", 0.3318, 0.1685, 0.0011], ["Ga", 0.4998, 0.4991, 0.997], ["Ga", 0.6666, 0.8309, 0.002], ["Ga", 0.5046, 0.9982, 0.0024], ["Ga", 0.6664, 0.3312, 0.9998], ["Ga", 0.833, 0.669, 0.9994], ["Ga", 0.8324, 0.164, 0.0006], ["N", 0.1689, 0.6681, 0.0132], ["N", 0.3361, 0.0013, 0.0121], ["N", 0.1665, 0.1652, 0.0149], ["N", 0.3352, 0.4965, 0.0133], ["N", 0.5019, 0.8325, 0.0149], ["N", 0.4991, 0.3342, 0.0127], ["N", 0.6626, 0.6631, 0.0131], ["N", 0.8364, 0.9986, 0.0139], ["N", 0.6688, 0.1664, 0.0145], ["N", 0.8345, 0.501, 0.0127], ["N", 0.0045, 0.8351, 0.0127], ["N", 0.9991, 0.3314, 0.0128], ["Ga", 0.1668, 0.6669, 0.0537], ["Ga", 0.3332, 0.9998, 0.0538], ["Ga", 0.1665, 0.1664, 0.0549], ["Ga", 0.3347, 0.4999, 0.0538], ["Ga", 0.4998, 0.8326, 0.0548], ["Ga", 0.5002, 0.3345, 0.0536], ["Ga", 0.6655, 0.6652, 0.0538], ["Ga", 0.834, 0.0001, 0.0544], ["Ga", 0.6673, 0.1673, 0.0546], ["Ga", 0.8338, 0.5003, 0.0534], ["Ga", 0.0007, 0.8333, 0.0537], ["Ga", 0.9996, 0.3335, 0.0539], ["N", 0.0, 0.5, 0.0676], ["N", 0.1667, 0.8333, 0.0676], ["N", 0.0, 0.0, 0.0676], ["N", 0.1667, 0.3333, 0.0676], ["N", 0.3333, 0.6667, 0.0676], ["N", 0.3333, 0.1667, 0.0676], ["N", 0.5, 0.5, 0.0676], ["N", 0.6667, 0.8333, 0.0676], ["N", 0.5, 0.0, 0.0676], ["N", 0.6667, 0.3333, 0.0676], ["N", 0.8333, 0.6667, 0.0676], ["N", 0.8333, 0.1667, 0.0676], ["Ga", 0.0, 0.5, 0.1084], ["Ga", 0.1667, 0.8333, 0.1084], ["Ga", 0.0, 0.0, 0.1084], ["Ga", 0.1667, 0.3333, 0.1084], ["Ga", 0.3333, 0.6667, 0.1084], ["Ga", 0.3333, 0.1667, 0.1084], ["Ga", 0.5, 0.5, 0.1084], ["Ga", 0.6667, 0.8333, 0.1084], ["Ga", 0.5, 0.0, 0.1084], ["Ga", 0.6667, 0.3333, 0.1084], ["Ga", 0.8333, 0.6667, 0.1084], ["Ga", 0.8333, 0.1667, 0.1084], ["N", 0.1667, 0.6667, 0.1218], ["N", 0.3333, 1.0, 0.1218], ["N", 0.1667, 0.1667, 0.1218], ["N", 0.3333, 0.5, 0.1218], ["N", 0.5, 0.8333, 0.1218], ["N", 0.5, 0.3333, 0.1218], ["N", 0.6667, 0.6667, 0.1218], ["N", 0.8333, 1.0, 0.1218], ["N", 0.6667, 0.1667, 0.1218], ["N", 0.8333, 0.5, 0.1218], ["N", 0.0, 0.8333, 0.1218], ["N", 1.0, 0.3333, 0.1218], ["Ga", 0.1667, 0.6667, 0.1626], ["Ga", 0.3333, 1.0, 0.1626], ["Ga", 0.1667, 0.1667, 0.1626], ["Ga", 0.3333, 0.5, 0.1626], ["Ga", 0.5, 0.8333, 0.1626], ["Ga", 0.5, 0.3333, 0.1626], ["Ga", 0.6667, 0.6667, 0.1626], ["Ga", 0.8333, 1.0, 0.1626], ["Ga", 0.6667, 0.1667, 0.1626], ["Ga", 0.8333, 0.5, 0.1626], ["Ga", 0.0, 0.8333, 0.1626], ["Ga", 1.0, 0.3333, 0.1626], ["N", 0.0, 0.5, 0.176], ["N", 0.1667, 0.8333, 0.176], ["N", 0.0, 0.0, 0.176], ["N", 0.1667, 0.3333, 0.176], ["N", 0.3333, 0.6667, 0.176], ["N", 0.3333, 0.1667, 0.176], ["N", 0.5, 0.5, 0.176], ["N", 0.6667, 0.8333, 0.176], ["N", 0.5, 0.0, 0.176], ["N", 0.6667, 0.3333, 0.176], ["N", 0.8333, 0.6667, 0.176], ["N", 0.8333, 0.1667, 0.176], ["Ga", 0.0, 0.5, 0.2168], ["Ga", 0.1667, 0.8333, 0.2168], ["Ga", 0.0, 0.0, 0.2168], ["Ga", 0.1667, 0.3333, 0.2168], ["Ga", 0.3333, 0.6667, 0.2168], ["Ga", 0.3333, 0.1667, 0.2168], ["Ga", 0.5, 0.5, 0.2168], ["Ga", 0.6667, 0.8333, 0.2168], ["Ga", 0.5, 0.0, 0.2168], ["Ga", 0.6667, 0.3333, 0.2168], ["Ga", 0.8333, 0.6667, 0.2168], ["Ga", 0.8333, 0.1667, 0.2168], ["N", 0.1667, 0.6667, 0.2302], ["N", 0.3333, 1.0, 0.2302], ["N", 0.1667, 0.1667, 0.2302], ["N", 0.3333, 0.5, 0.2302], ["N", 0.5, 0.8333, 0.2302], ["N", 0.5, 0.3333, 0.2302], ["N", 0.6667, 0.6667, 0.2302], ["N", 0.8333, 1.0, 0.2302], ["N", 0.6667, 0.1667, 0.2302], ["N", 0.8333, 0.5, 0.2302], ["N", 0.0, 0.8333, 0.2302], ["N", 1.0, 0.3333, 0.2302], ["H", 0.3333, 1.0, 0.2514], ["H", 0.1667, 0.1667, 0.2514], ["H", 0.3333, 0.5, 0.2514], ["H", 0.5, 0.8333, 0.2514], ["H", 0.6667, 0.6667, 0.2514], ["H", 0.6667, 0.1667, 0.2514], ["H", 0.8333, 0.5, 0.2514], ["H", 0.0, 0.8333, 0.2514], ["H", 1.0, 0.3333, 0.2514], ["P", 0.131, 0.8918, 0.7968], ["O", 0.0959, 0.0516, 0.8624], ["O", 0.587, 0.766, 0.8471], ["O", 0.1398, 0.788, 0.6206], ["La", 0.2208, 0.3181, 0.8683], ["P", 0.155, 0.3781, 0.7967], ["O", 0.511, 0.1039, 0.8864], ["O", 0.0122, 0.5045, 0.961], ["P", 0.3316, 0.1969, 0.7286], ["O", 0.1968, 0.3501, 0.6258], ["O", 0.0457, 0.3736, 0.8933], ["O", 0.6606, 0.6458, 0.7346], ["O", 0.5297, 0.541, 0.6252], ["O", 0.3123, 0.4288, 0.7914], ["La", 0.6559, 0.0074, 0.8666], ["O", 0.8765, 0.0204, 0.8858], ["O", 0.7934, 0.2405, 0.7353], ["O", 0.3071, 0.5404, 0.7007], ["O", 0.9584, 0.937, 0.6921], ["La", 0.2088, 0.5286, 0.9322], ["O", 0.5369, 0.9891, 0.9633], ["O", 0.2972, 0.1703, 0.9616], ["O", 0.3467, 0.2575, 0.7573], ["O", 0.8021, 0.2826, 0.9158], ["O", 0.537, 0.1523, 0.7825], ["O", 0.7931, 0.6575, 0.621], ["O", 0.8334, 0.5875, 0.7587], ["La", 0.9793, 0.7848, 0.6593], ["O", 0.5741, 0.9964, 0.7359], ["La", 0.9136, 0.0455, 0.7845], ["P", 0.5171, 0.491, 0.9256], ["O", 0.3539, 0.6554, 0.9637], ["O", 0.7198, 0.0711, 0.6944], ["O", 0.7994, 0.1207, 0.9625], ["P", 0.4286, 0.7163, 0.8414], ["O", 0.7896, 0.3038, 0.7981], ["O", 0.1179, 0.1787, 0.6772], ["La", 0.7582, 0.6963, 0.827], ["O", 0.164, 0.8125, 0.7743], ["O", 0.8219, 0.2553, 0.8646], ["O", 0.3366, 0.5683, 0.8525], ["O", 0.6585, 0.974, 0.9204], ["O", 0.3937, 0.1043, 0.7257], ["P", 0.1454, 0.6572, 0.6332], ["La", 0.4412, 0.293, 0.8056], ["La", 0.8657, 0.0577, 0.658], ["O", 0.2534, 0.9704, 0.9139], ["O", 0.493, 0.0491, 0.6249], ["La", 0.4059, 0.8838, 0.7773], ["O", 0.669, 0.804, 0.623], ["O", 0.3421, 0.6712, 0.7451], ["O", 0.8917, 0.4866, 0.8865], ["O", 0.0105, 0.7727, 0.9223], ["O", 0.8243, 0.1481, 0.6232], ["O", 0.8697, 0.9679, 0.8348], ["La", 0.9483, 0.4508, 0.7622], ["O", 0.1951, 0.9928, 0.6782], ["P", 0.6709, 0.6726, 0.6344], ["P", 0.5068, 0.1916, 0.6345], ["P", 0.7321, 0.0873, 0.7276], ["O", 0.3837, 0.4705, 0.9117], ["P", 0.1648, 0.1725, 0.9496], ["O", 0.1047, 0.5545, 0.7225], ["O", 0.6474, 0.6262, 0.9163], ["O", 0.024, 0.5228, 0.6206], ["O", 0.1141, 0.2828, 0.8228], ["O", 0.5899, 0.1598, 0.8321], ["O", 0.0196, 0.7967, 0.8178], ["O", 0.2884, 0.673, 0.6249], ["O", 0.9783, 0.9571, 0.6277], ["P", 0.9364, 0.9655, 0.8631], ["La", 0.4624, 0.0011, 0.6929], ["O", 0.0658, 0.2845, 0.7716], ["P", 0.7288, 0.6374, 0.7618], ["La", 0.4231, 0.5083, 0.746], ["P", 0.2598, 0.6347, 0.7167], ["O", 0.6773, 0.8605, 0.963], ["O", 0.1643, 0.18, 0.9187], ["La", 0.3204, 0.3959, 0.6631], ["O", 0.502, 0.4826, 0.9578], ["O", 0.6005, 0.5292, 0.7801], ["La", 0.637, 0.3373, 0.8675], ["O", 0.1138, 0.6632, 0.6633], ["O", 0.4074, 0.8307, 0.8568], ["O", 0.8171, 0.026, 0.7395], ["O", 0.2069, 0.7265, 0.9168], ["O", 0.6543, 0.3129, 0.9626], ["O", 0.5464, 0.3731, 0.9151], ["O", 0.3752, 0.1962, 0.6236], ["P", 0.6545, 0.1675, 0.8024], ["O", 0.6397, 0.315, 0.6218], ["O", 0.3127, 0.7736, 0.7015], ["P", 0.6694, 0.9889, 0.9515], ["P", 0.8962, 0.348, 0.89], ["O", 0.6282, 0.4639, 0.8332], ["La", 0.4859, 0.1404, 0.9321], ["P", 0.1652, 0.8277, 0.9284], ["O", 0.0325, 0.0363, 0.9612], ["P", 0.1122, 0.0524, 0.6921], ["O", 0.6722, 0.0376, 0.8], ["O", 0.8829, 0.8113, 0.8712], ["O", 0.1977, 0.8552, 0.9602], ["O", 0.1648, 0.0983, 0.723], ["O", 0.3805, 0.3176, 0.7076], ["O", 0.1635, 0.3017, 0.963], ["La", 0.2923, 0.9898, 0.8618], ["O", 0.5113, 0.2024, 0.6656], ["O", 0.2786, 0.9798, 0.8121], ["O", 0.7021, 0.6897, 0.6649], ["O", 0.4129, 0.7338, 0.8099], ["La", 0.8427, 0.8442, 0.9249], ["O", 0.7899, 0.7763, 0.7788], ["O", 0.3746, 0.2361, 0.8532], ["La", 0.8312, 0.505, 0.9367], ["O", 0.1212, 0.4954, 0.7975], ["O", 0.826, 0.6872, 0.9625], ["O", 0.0969, 0.9999, 0.7846]]}, "definitions": "The barrier for holes is the channel's valence edge less the insulator's, and that for electrons is the insulator's conduction edge less the channel's. By our own rule, the glass's valence edge passes over one filled level for every 20 anions, which in oxides usually puts it 0.2 to 0.7 eV under the highest, and with nitrogen can put it further. Its conduction edge passes over up to as many empty levels that are spread over fewer than ten atoms.", "run_times": ["r²SCAN and HSE06 on the channel's crystal (4 atoms): 11 s on 16 vCPUs (Intel Xeon).", "melt, quench and vibrations of the glass with PET-MAD, 6 runs (102 atoms): 2,076 to 2,611 s each on 4 vCPUs (AMD EPYC).", "r²SCAN relaxation of the glass in the DFT code, 6 runs (102 atoms): 250 to 768 s each on 16 vCPUs (AMD EPYC, Intel Xeon).", "levels of the glass in the DFT code, once with HSE06 and twice with dielectric-dependent PBE0, 6 runs (102 atoms): 249 to 305 s each on 16 vCPUs (AMD EPYC).", "melt and quench of the insulator on the channel with PET-MAD, 10 runs (285 atoms): 824 to 2,531 s each on 16 vCPUs (AMD EPYC, Intel Xeon).", "r²SCAN relaxation of the stack in the DFT code, 10 runs (375 atoms): 431 to 1,050 s each on 16 vCPUs (AMD EPYC, Intel Xeon)."]}